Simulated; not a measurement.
{"formula": "Rh3IrGe4", "space_group": "Pm", "property": "relaxed structure and formation energy", "method": {"name": "r²SCAN", "program": "dft", "known_error": "On alloys and other crystals with few anions or none in our tests, it missed measured formation enthalpies by 0.05 eV per atom and volumes by 1.5% on average. Its competing phases and elements may have used any of our builds. Put on one zero, their energies agreed within 0.13 meV per atom in nine of ten, but about one magnetic run in fifty ended in another state."}, "notes": ["A learned potential took the relaxation's first steps, and DFT finished it. No distortion of lower symmetry was looked for, except any that an order of spins or orbitals brings, so the crystal may be unstable against one.", "The values with spin–orbit coupling rest on a further run, with no atom moved. All the others leave it out.", "The hull is built from a list of measured and predicted phases of these elements, in the same method. Most of those were relaxed by a learned potential and then loosely by DFT, which in a few left the potential's cell as it was.", "In our tests the cohesive energies of 22 transition metals missed by 0.4 eV per atom on average, and a compound carries its elements' errors in proportion.", "The states at the Fermi level are averaged over about 0.1 eV.", "A label such as Rh1 counts that element's sites, in the structure's order.", "The formation energy is relative to fcc Rh, fcc Ir and diamond Ge.", "Our list of phases has no other structure of this formula, so none was compared."], "structure": {"cell": {"a": 5.644, "b": 3.379, "c": 6.386, "beta": 90.12}, "sites": [["Rh", "1a", 0, 0, 0], ["Rh", "1a", 0.5004, 0, 0.09], ["Rh", "1b", 0.0086, 0.5, 0.5899], ["Ir", "1b", 0.5091, 0.5, 0.5002], ["Ge", "1a", 0.3123, 0, 0.7279], ["Ge", "1a", 0.8116, 0, 0.3628], ["Ge", "1b", 0.1984, 0.5, 0.2251], ["Ge", "1b", 0.6969, 0.5, 0.8642]], "relaxed_in": "r²SCAN", "before_relaxation": {"source": "a calculated one from the Open Quantum Materials Database", "space_group": "Pm", "cell": {"a": 5.732, "b": 3.319, "c": 6.512, "beta": 90.11}, "sites": [["Rh", "1a", 0, 0, 0], ["Rh", "1a", 0.5003, 0, 0.0934], ["Rh", "1b", 0.0105, 0.5, 0.594], ["Ir", "1b", 0.5107, 0.5, 0.5], ["Ge", "1a", 0.3131, 0, 0.7348], ["Ge", "1a", 0.8138, 0, 0.3595], ["Ge", "1b", 0.1974, 0.5, 0.2327], ["Ge", "1b", 0.6973, 0.5, 0.8607]]}}, "values": {"formation_energy_eV_per_atom": -0.507, "energy_above_hull_meV_per_atom": 0, "cohesive_energy_eV_per_atom": 5.38, "band_gap_eV": 0.0, "states_at_fermi_level_per_eV_per_atom": 0.46, "unenhanced_sommerfeld_coefficient_mJ_per_K2_per_mol_of_atoms": 1.08, "density_g_per_cm3": 10.79, "volume_Å3_per_atom": 15.23, "magnetic_order": "none", "formation_energy_with_spin_orbit_eV_per_atom": -0.499, "band_gap_with_spin_orbit_eV": 0.0, "states_at_fermi_level_with_spin_orbit_per_eV_per_atom": 0.47, "dimensions_of_bonding": 3, "is_polar": true, "nearest_neighbours_Å": {"Rh–Ge": 2.47, "Ir–Ge": 2.48}, "neighbours": {"Rh1": "6 Ge (3 at 2.48 and 3 at 2.55 Å) and 4 Rh (2 at 2.88 and 2 at 3.12 Å)", "Rh2 and Rh3": "6 Ge at 2.47 to 2.57 Å, 2 Rh at 2.88 to 3.12 Å and 2 Ir at 2.88 to 3.12 Å", "Ir": "6 Ge at 2.48 to 2.56 Å and 4 Rh (2 at 2.88 and 2 at 3.12 Å)", "Ge1": "4 Rh (1 at 2.48, 1 at 2.54 and 2 at 2.56 Å), 2 Ir at 2.49 Å and 2 Ge at 2.88 Å", "Ge2": "4 Rh (1 at 2.47, 2 at 2.49 and 1 at 2.55 Å), 2 Ir at 2.56 Å and 2 Ge at 2.90 Å", "Ge3 and Ge4": "1 Ir at 2.48 to 2.55 Å, 5 Rh at 2.48 to 2.57 Å and 2 Ge at 2.88 to 2.90 Å"}, "shortest_distances_of_other_pairs_Å": {"Ir–Ir": 3.38}, "lowest_mixture_of_other_formulas": [{"formula": "RhGe", "space_group": "Pnma", "share_of_atoms": 0.5, "formation_energy_eV_per_atom": -0.558, "structure_is_from": "the Materials Project"}, {"formula": "RhIrGe2", "space_group": "Pmn2_1", "share_of_atoms": 0.5, "formation_energy_eV_per_atom": -0.454, "structure_is_from": "OQMD"}], "energy_above_that_mixture_meV_per_atom": 0}, "notes_on_the_results": {"notes": ["The relaxed crystal is itself among the listed phases, one from OQMD.", "No lower state came from starting with parallel or opposed spins."]}, "run_times": {"relaxation_and_ground_state": ["The learned potential PET-MAD, first guess at the structure, which DFT may not use (8 atoms): 14 s on 4 vCPUs (Intel Xeon).", "r²SCAN single point, 6 runs (8 atoms): from 16 s (270 k-points, light settings) to 31 s (270 k-points, spin-polarised, light settings) on 4 vCPUs (AMD EPYC), summing to 2.4 min.", "r²SCAN single point, 5 runs: from 14 s to 21 s (both of those: 16 atoms, 128 k-points, spin-polarised, light settings) on 16 vCPUs (AMD EPYC), summing to 91 s.", "r²SCAN relaxation, 2 runs (8 atoms): 16 s (720 k-points, 4 steps) and 19 s (320 k-points, 6 steps) on 16 vCPUs (AMD EPYC).", "r²SCAN single point with band energies (8 atoms, 360 k-points, bands at 492 k-points): 20 s on 16 vCPUs (AMD EPYC).", "r²SCAN single point with density of states (8 atoms, 180 k-points, 1,440-point k-mesh for the density of states): 13 s on 16 vCPUs (AMD EPYC).", "r²SCAN+SOC single point with density of states (8 atoms, 180 k-points, 1,440-point k-mesh for the density of states): 48 s on 16 vCPUs (AMD EPYC).", "Together these used 66 vCPU-minutes."]}}